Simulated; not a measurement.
{"formula": "RbY(TeO3)2", "space_group": "Pnma", "property": "relaxed structure and ground state", "method": {"name": "BLYP", "program": "dft", "in_general": "The crystal is relaxed with density functional theory in a plane-wave PAW code, using BLYP, a GGA functional, with spin. DFT starts from a learned potential's guess (PET-MAD or PET-OMat) where that lies near the starting structure, and from the starting structure too where the guess goes far. A few collinear magnetic orders are tried wherever a moment survives, and the relaxation keeps the starting symmetry unless such an order lowers it. All this is at 0 K, for perfectly ordered crystals, without zero-point energy, spin–orbit coupling, a Hubbard U or long-range dispersion forces."}, "structure": {"cell": {"a": 14.394, "b": 6.143, "c": 9.366}, "sites": [["Rb", "4c", 0.1197, 0.25, -0.0105], ["Y", "4c", 0.3943, 0.25, 0.8012], ["Te", "4c", 0.2008, 0.25, 0.5069], ["Te", "4c", 0.4338, 0.25, 0.2119], ["O", "4c", 0.3245, 0.25, 0.5793], ["O", "4c", 0.466, 0.25, 0.0169], ["O", "8d", -0.006, 0.5137, 0.782], ["O", "8d", 0.21, 0.0095, 0.3804]], "relaxed_in": "BLYP", "starting_structure": "a measured one from the Crystallography Open Database", "before_relaxation": {"space_group": "Pnma", "cell": {"a": 13.728, "b": 6.041, "c": 8.632}, "sites": [["Rb", "4c", 0.1349, 0.25, 0.0065], ["Y", "4c", 0.4079, 0.25, 0.7876], ["Te", "4c", 0.1952, 0.25, 0.5048], ["Te", "4c", 0.4224, 0.25, 0.2177], ["O", "4c", 0.3275, 0.25, 0.5574], ["O", "4c", 0.4779, 0.25, 0.0215], ["O", "8d", 0.0092, 0.5141, 0.8013], ["O", "8d", 0.1981, 0.0138, 0.3682]]}}, "values": {"volume_Å3_per_atom": 20.71, "density_g_per_cm3": 4.21, "formation_energy_eV_per_atom": -1.934, "band_gap_eV": 3.49, "least_direct_gap_eV": 3.49, "magnetic_order": "none"}, "measured": ["Measured at 298 K: a = 13.728 Å, b = 6.041 Å and c = 8.632 Å (Kim et al., Inorganic Chemistry, 2014; COD 4341955). The relaxed volume is 15.7% larger. In the measured cell, the relaxed fractional coordinates put every atom within 0.27 Å of its measured place."], "notes_on_the_results": {"notes": ["Relaxed RbY(TeO₃)₂: space group Pnma, 40 atoms in the primitive cell, 20.71 Å³ per atom, 4.21 g/cm³", "Neighbours: Rb has 8 O at 3.06 to 3.28 Å. Y has 6 O (1 at 2.27, 2 at 2.30 and 3 at 2.31 Å) [YO₆ octahedron]. Te1 and Te2 have 3 O at 1.88 to 1.90 Å [TeO₃ trigonal pyramid]. O1 and O3 have 1 Te at 1.90 Å, 1 Y at 2.30 to 2.31 Å and 2 Rb at 3.06 to 3.28 Å. O2 has 1 Te at 1.88 Å and 1 Y at 2.27 Å. O4 has 1 Te at 1.90 Å, 1 Y at 2.31 Å and 1 Rb at 3.10 Å.", "Formation energy: −1.934 eV per atom, from bcc Rb (space group Im-3m), hcp Y (space group P6_3/mmc), trigonal Te (space group P3_121) and O₂ molecules.", "Magnetism: no moments survive from a start with parallel spins.", "Band gap (BLYP): 3.49 eV, direct, at Γ."]}, "run_times": {"this_calculation": ["The learned potential PET-MAD, first guess at the structure, which DFT may not use (40 atoms): 11 s on 4 vCPUs (Intel Xeon).", "BLYP single point (40 atoms, 12 k-points, spin-polarised): 44 s on 4 vCPUs (Intel Xeon).", "BLYP single point (40 atoms, 48 k-points): 11 s on 16 vCPUs (AMD EPYC).", "BLYP relaxation, 2 runs (40 atoms, 12 k-points): 6 s (2 steps) and 37 s (8 steps) on 16 vCPUs.", "BLYP single point with band energies (40 atoms, 12 k-points, bands at 39 k-points): 19 s on 16 vCPUs (AMD EPYC).", "BLYP single point with band energies (40 atoms, 12 k-points, bands at 4 k-points): 37 s on 4 vCPUs (Intel Xeon).", "Together these used 26 vCPU-minutes."]}}